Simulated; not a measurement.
{"formula": "CoZrBr6", "space_group": "C2/c", "property": "relaxed structure and formation energy", "method": {"name": "r²SCAN+U+rVV10 (U = 2.3 eV on Co)", "program": "dft", "known_error": "On oxides and halides with a U in our tests, it missed measured formation enthalpies by 0.03 eV per atom and volumes by 2% on average. Its competing phases and elements may have used any of our builds. Put on one zero, their energies agreed within 0.13 meV per atom in nine of ten, but about one magnetic run in fifty ended in another state."}, "notes": ["A learned potential took the relaxation's first steps, and DFT finished it. No distortion of lower symmetry was looked for, except any that an order of spins or orbitals brings, so the crystal may be unstable against one.", "The hull is built from a list of measured and predicted phases of these elements, in the same method. Most of those were relaxed by a learned potential and then loosely by DFT, which in a few left the potential's cell as it was.", "The energies of the metals with a U, and of O₂, F₂ and Cl₂, each have a shift that is fitted to measured formation enthalpies.", "A label such as Br1 counts that element's sites, in the structure's order.", "The crystal's structure is within 0.1 Å of space group P-31c.", "Through its 6 Br, Co shares edges with 3 Zr. Through its 6 Br, Zr shares edges with 3 Co.", "Our list of phases has no other structure of this formula, so none was compared.", "In our tests on five chlorides and bromides, the gap in r²SCAN with a U was up to 1.5 eV too narrow.", "r²SCAN+U+rVV10 can choose the wrong magnetic order, or give one to a crystal that really has none.", "With a U, an order of the d orbitals can distort a crystal far more than it really does."], "caution": "Some of these results are doubtful; see the notes after them.", "structure": {"cell": {"a": 6.543, "b": 11.38, "c": 12.472, "beta": 90.32}, "sites": [["Co", "4e", 0, 0.0014, 0.25], ["Zr", "4e", 0, 0.3335, 0.25], ["Br", "8f", 0.1494, 0.1659, 0.3725], ["Br", "8f", 0.1716, 0.1582, 0.8705], ["Br", "8f", 0.1775, 0.4938, 0.3713]], "relaxed_in": "r²SCAN+U+rVV10 (U = 2.3 eV on Co)", "before_relaxation": {"source": "a calculated one, made by putting other elements into a structure from the Materials Project or the Crystallography Open Database and relaxing it with the learned potential PET-OMat", "space_group": "P-31c", "cell": {"a": 6.706, "c": 14.183}, "sites": [["Co", "2a", 0, 0, 0.25], ["Zr", "2c", "1/3", "2/3", 0.25], ["Br", "12i", 0.0274, 0.3282, 0.143]]}}, "values": {"formation_energy_eV_per_atom": -1.241, "energy_above_hull_meV_per_atom": 3, "band_gap_eV": 2.69, "gap_is_direct": false, "least_direct_gap_eV": 2.73, "density_g_per_cm3": 4.5, "volume_Å3_per_atom": 29.02, "magnetic_order": "antiferromagnetic", "kind_of_order_is_decided_in_this_method": true, "net_moment_μB_per_formula_unit": 0.0, "dimensions_of_bonding": 2, "is_polar": false, "nearest_neighbours_Å": {"Co–Br": 2.6, "Zr–Br": 2.63}, "neighbours": {"Co": "6 Br (4 at 2.60 and 2 at 2.61 Å) [CoBr₆ octahedron]", "Zr": "6 Br (4 at 2.63 and 2 at 2.64 Å) [ZrBr₆ octahedron, angles 87 to 93°]", "Br1": "1 Co at 2.60 Å and 1 Zr at 2.63 Å (Co–Br–Zr 92°)", "Br2": "1 Co at 2.61 Å and 1 Zr at 2.63 Å (Co–Br–Zr 93°)", "Br3": "1 Co at 2.60 Å and 1 Zr at 2.64 Å (Co–Br–Zr 93°)"}, "shortest_distances_of_other_pairs_Å": {"Co–Zr": 3.78}, "lowest_mixture_of_other_formulas": [{"formula": "ZrBr4", "space_group": "P2/c", "share_of_atoms": 0.625, "formation_energy_eV_per_atom": -1.582, "structure_is_by_analogy": true}, {"formula": "CoBr2", "space_group": "P-3m1", "share_of_atoms": 0.375, "formation_energy_eV_per_atom": -0.679, "structure_is_from": "the Materials Project"}], "energy_above_that_mixture_meV_per_atom": 3}, "notes_on_the_results": {"notes": ["The crystal's relaxation began in space group P-31c with 16 atoms in the primitive cell, and didn't keep that symmetry.", "The strongest bonds, judged by their lengths, form layers, and the shortest contact between those is Br–Br at 3.84 Å.", "The formation energy is relative to Co's fitted energy, ω-Zr (not its usual form) and solid Br₂.", "Occupations of the d shells' natural orbitals, out of 1 for each spin, with U = 2.3 eV on Co: Co, majority 1.00 × 5 and minority 0.99 × 2, 0.15 × 2, 0.04.", "The electrons with a U may settle in several states, and this is the lowest that a search found in this cell. The orbitals with a U have less symmetry than the starting structure, and the atoms were free to follow.", "The band gap is indirect, from a point near k = (0.14, 0.39, 0.15) to the zone-boundary point k = (0, 1, 0.5). The least direct gap lies at a point near k = (0.28, 1, −0.42). Here k is in the reciprocal axes of the conventional cell."]}, "run_times": {"relaxation_and_ground_state": ["The learned potential PET-OMat, first guess at the structure, which DFT may not use (16 atoms): 10 s on 4 vCPUs (AMD EPYC).", "r²SCAN+U+rVV10 single point (16 atoms, 32 k-points, spin-polarised): 44 s on 4 vCPUs (AMD EPYC).", "r²SCAN+U+rVV10 search for the lowest filling of the orbitals, 4 runs (16 atoms, spin-polarised, light settings): from 60 s (9 k-points) to 8.9 min (12 k-points) on 4 vCPUs, summing to 22 min.", "r²SCAN+U+rVV10 single point, 12 runs (16 atoms): from 12 s (18 k-points, light settings) to 68 s (32 k-points, spin-polarised) on 4 vCPUs, summing to 5.2 min.", "r²SCAN+U+rVV10 single point, 17 runs (spin-polarised): from 6 s (16 atoms, 48 k-points, light settings) to 43 s (32 atoms, 12 k-points, light settings) on 16 vCPUs, summing to 5.8 min.", "r²SCAN+U+rVV10 relaxation, 6 runs (16 atoms, spin-polarised): from 15 s (24 k-points, 2 steps) to 56 s (32 k-points, 8 steps) on 16 vCPUs (Intel Xeon), summing to 3.6 min.", "r²SCAN+U+rVV10 single point with band energies, 3 runs (16 atoms, 108 k-points, spin-polarised): from 40 s (bands at 25 k-points) to 77 s (bands at 51 k-points) on 16 vCPUs (Intel Xeon), summing to 3.2 min.", "Together these used 5.2 vCPU-hours."]}}